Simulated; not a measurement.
{"material": "amorphous Si₃₈Ca₃₅B₂₇ oxynitride with 19% N", "nominal_atomic_percent": {"B": 11.33, "Ca": 14.68, "N": 11.03, "O": 47.02, "Si": 15.94}, "how_its_cells_were_made": "The learned potential PET-MAD-S 1.6 cooled 6 melts of about 100 atoms (starting temperature 3800 to 4300 K) at 100 to 120 K/ps, with its pressure corrected to DFT's, to 45% of their starting temperature, and then to 300 K in a few ps. VASP, in r²SCAN+rVV10 without spin, then relaxed each glass's atoms and volume at 0 K. Springs kept the hot anions from pairing. So fast a quench leaves more disorder than a real glass has, and the composition may really crystallise or unmix.", "caution": "Some of these results are doubtful; see the notes after them.", "cell": "Number 1 of 6. One cell's values scatter about the glass's.", "atoms_in_the_cell": {"B": 11, "Ca": 15, "N": 11, "O": 47, "Si": 16}, "structure": {"method": "A learned potential's quench, last relaxed in r²SCAN+rVV10 by our DFT code.", "cubic_cell_side_angstrom": 10.945, "positions_angstrom": {"B": [[7.83, 2.57, 6.73], [8.55, 10.3, 8.18], [9.8, 10.19, 1.45], [3.47, 7.63, 9.24], [6.8, 9.14, 4.16], [1.86, 0.98, 10.36], [9.1, 1.4, 2.04], [1.33, 8.3, 10.42], [5.46, 10.11, 0.97], [6.0, 0.55, 4.09], [5.26, 6.04, 9.7]], "Ca": [[4.43, 2.3, 1.59], [0.7, 1.86, 3.79], [2.11, 2.27, 7.41], [3.92, 9.93, 3.9], [2.93, 9.87, 7.74], [8.92, 0.22, 5.36], [6.21, 8.5, 7.29], [2.01, 6.85, 5.34], [9.81, 7.57, 7.99], [5.11, 4.87, 6.62], [10.66, 6.29, 3.03], [9.24, 4.45, 10.72], [8.37, 3.5, 3.41], [7.47, 1.08, 10.75], [3.68, 7.28, 1.51]], "N": [[1.75, 8.56, 0.78], [3.84, 6.38, 9.92], [3.94, 4.9, 2.01], [4.89, 1.28, 4.03], [9.01, 2.55, 6.01], [7.26, 3.7, 7.5], [6.92, 10.54, 4.08], [5.29, 4.69, 9.16], [8.47, 9.39, 7.21], [5.86, 6.1, 3.78], [2.73, 4.55, 7.86]], "O": [[9.17, 5.24, 6.21], [0.08, 10.76, 1.36], [6.32, 9.38, 0.04], [7.64, 8.22, 3.62], [10.55, 3.96, 4.36], [10.91, 8.25, 10.05], [4.24, 6.75, 6.0], [10.03, 6.33, 0.78], [6.29, 6.88, 9.89], [4.58, 2.38, 6.59], [5.56, 0.51, 0.89], [2.37, 0.3, 0.53], [4.32, 8.32, 8.5], [4.68, 9.39, 1.8], [2.49, 1.95, 5.27], [4.42, 3.92, 4.58], [0.64, 4.51, 9.54], [9.66, 8.84, 1.49], [1.05, 2.11, 10.64], [0.42, 8.14, 4.26], [2.31, 9.41, 5.57], [1.25, 4.47, 1.15], [2.45, 2.8, 2.69], [0.34, 3.78, 7.0], [2.16, 8.12, 9.32], [8.44, 8.02, 10.35], [7.36, 3.32, 10.28], [0.13, 10.82, 4.95], [5.71, 8.61, 4.91], [0.72, 6.4, 7.39], [8.64, 0.24, 9.08], [8.97, 2.49, 1.27], [3.07, 3.65, 10.39], [7.03, 1.4, 6.65], [9.39, 1.42, 3.34], [6.82, 7.1, 1.43], [2.14, 0.66, 9.08], [1.74, 5.43, 3.53], [8.74, 0.1, 1.48], [3.59, 7.69, 3.7], [4.97, 10.75, 7.26], [8.88, 5.6, 8.77], [8.47, 5.73, 3.04], [5.69, 1.95, 8.84], [6.91, 6.34, 7.05], [6.21, 3.56, 2.68], [1.86, 10.18, 3.06]], "Si": [[1.58, 10.08, 1.42], [2.38, 4.41, 2.46], [5.55, 1.26, 7.34], [6.45, 3.43, 9.01], [5.12, 4.63, 3.16], [1.08, 4.96, 7.94], [1.47, 3.67, 10.72], [7.26, 6.74, 2.98], [1.05, 9.59, 4.53], [3.57, 4.76, 9.29], [10.04, 3.88, 5.87], [4.01, 2.36, 4.98], [6.95, 7.9, 0.02], [8.05, 5.28, 7.43], [4.83, 7.21, 4.59], [9.82, 7.79, 0.26]]}}, "density": {"method": "The volume that VASP's r²SCAN+rVV10 gave after the learned potential's quench.", "known_error": "It was 4% from the measured density (root mean square) in 45 oxide glasses and dense films.", "g_per_cm3": 2.63}, "thermal_conductivity": {"method": "Calculated by the harmonic theory of Allen and Feldman, in r²SCAN+rVV10 without spin, by our plane-wave PAW DFT code. That relaxed the cell's atoms again at its volume, to 0.003 eV/Å, and found its force constants by perturbation theory, at 500 eV and Γ. They were interpolated to 4×4×4 wavevectors, with the long-ranged forces of the Born charges. A mode's diffusivity sums its couplings to the others by the heat flux, and we gave that sum's delta function a Gaussian's standard deviation of 1.4 meV, which is four spacings of the lower half of the modes. The modes have Bose–Einstein statistics, and the structure is frozen at every temperature. Anharmonicity, the long free paths of sound waves, any electrons' heat and a film's interfaces are left out.", "known_error": "It usually reads low, and it failed its check on films. For about 55 bulk oxide glasses at room temperature, it gave a median 0.8 of the measured value, and 0.65 to 1.1 for eight in ten. About a quarter of those were measured as diffusivities, which we multiplied by our own heat capacities. For 19 oxide and nitride films the median was 0.8 too, but that range was 0.5 to 1.6, and it predicted the changes between one laboratory's films no better than assuming none. In–Zn and In–Ga–Zn oxides read 0.45 to 0.75, and no oxide of Hf or Zr could be checked. Other temperatures are nearly unchecked, and the cold values can be much lower still, as Si₃N₄'s was at 100 K.", "at_300_k_w_per_m_k": 0.775, "along_x_y_and_z_at_300_k_w_per_m_k": [0.854, 0.835, 0.636], "by_temperature_w_per_m_k": {"100 K": 0.429, "150 K": 0.576, "200 K": 0.668, "250 K": 0.73, "300 K": 0.775, "400 K": 0.834, "500 K": 0.87, "600 K": 0.894}}, "dielectric_response": {"method": "Perturbation theory in r²SCAN+rVV10 by our DFT code, on a shifted 2×2×2 mesh, with the ions' part from the harmonic modes at Γ. One soft mode can dominate that part in a cell.", "known_error": "These weren't themselves checked against measurements. In 356 oxide cells both constants were a median 2% above those of a method in VASP, whose static constant erred by about 25% against measured oxides. That one was 1.6 to 1.8 times too high for five of nine films with much La or Zr, and only 0.4 to 0.6 of the four highest measured constants, those of Nb₂O₅, SrTa₂O₆, LaLuO₃ and a bismuth borate.", "electronic_dielectric_constant": 2.79, "static_dielectric_constant": 7.38, "mean_born_charges_e": {"B": 1.97, "Ca": 2.37, "N": -2.05, "O": -1.78, "Si": 3.06}}, "notes_on_the_results": {"caution": ["In this cell, as last relaxed in r²SCAN+rVV10 by our DFT code, boron has only two neighbours within 2 Å at 2 of 11 sites. The learned potential's fast quench often leaves such atoms, which a real glass needn't have. In r²SCAN+rVV10, cells with them typically have a harmonic mode at 1,800 to 2,100 cm⁻¹, which cells without them lack."]}, "run_times": ["r²SCAN+rVV10 relaxation, perturbation theory with a field and Allen–Feldman sums in our DFT code (100 atoms): 420 s on 16 vCPUs (AMD EPYC)."]}